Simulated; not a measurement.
{"formula": "NiAuZn", "space_group": "Cm", "property": "optical response and colour of a metal", "method": {"name": "r²SCAN", "program": "dft", "known_error": "In our tests on 21 metals, its reflectance near 633 nm missed the measured one by 4 percentage points in the median, but by 19 to 28 in copper, TiN and AuAl₂, and in an earlier test by 38 in VN."}, "notes": ["The spectrum is that of independent particles, without local fields or spin–orbit coupling. The free electrons' damping isn't calculated, but taken as 0.1 eV. The transitions between bands are smeared by 0.1 eV, and their lifetimes, which would smooth peaks and dips, are left out.", "A reflectance is a flat surface's at normal incidence, and the colour is that of its mirror reflection in daylight. They and ε are means over polarisations. The film is free-standing and has that mean ε, and the sunlight is AM1.5G. The sphere is far smaller than the wavelength, and a value for a range is a mean over photon energy.", "r²SCAN puts the filled d bands of Au too high, so any transitions from them begin too low, in a true metal by some tenths of an eV.", "The lowest plasmon is taken as the first energy at which ε₁ rises through zero with an ε₂ under 2, or under 5 if that zero is sharp."], "structure": {"cell": {"a": 8.371, "b": 3.793, "c": 5.416, "beta": 106.01}, "sites": [["Ni", "2a", 0, 0, 0], ["Ni", "2a", 0.3466, 0, 0.6953], ["Au", "2a", 0.0132, 0, 0.527], ["Au", "2a", 0.6775, 0, 0.3105], ["Zn", "2a", 0.3471, 0, 0.1542], ["Zn", "2a", 0.6809, 0, 0.8286]], "relaxed_in": "r²SCAN", "starting_structure": "a calculated one from the Alexandria database"}, "values": {"unscreened_plasma_energy_of_free_electrons_eV": 5.68, "least_unscreened_plasma_energy_over_polarisations_eV": 4.12, "polarisation_of_plasmon_and_onset": "in the direction in which the crystal conducts best", "lowest_plasmon_eV": null, "interband_onset_eV": null, "reflectance_percent": {"450 nm": 56, "550 nm": 54, "633 nm": 58, "650 nm": 58}, "permittivity_at_633_nm": {"ε1": -3.9, "ε2": 19}, "interband_ε2": {"0.5 eV": 38, "0.75 eV": 36, "1 eV": 34, "1.25 eV": 28, "1.5 eV": 22, "2 eV": 18, "3 eV": 15, "5 eV": 6.5}, "plasmonic_quality_−ε1/ε2_at_633_nm": 0.21, "colour_CIELAB": {"L*": 79, "a*": 3, "b*": 0, "C*": 3}, "sunlight_absorbed_by_an_opaque_piece_percent": 37, "daylight_through_a_10_nm_film_percent": 25, "width_of_hyperbolic_range_eV": 0.0, "absorption_of_a_small_sphere_in_water_um2_per_um3": {"400 to 700 nm": 15, "700 to 1350 nm": 4.9}, "mean_interband_ε2_from_800_to_2500_nm": 32}, "ground_state": {"method": "r²SCAN", "program": "dft", "energy_above_hull_meV_per_atom": 50, "magnetic_order": "none"}, "notes_on_the_results": {"notes": ["The free electrons' plasma energy is 5.68 eV (7.0 at 10° from a, 5.5 along b and 4.1 at 26° from c). The plasmon is given for light polarised in the direction in which the crystal conducts best. That polarisation's ε₁ first rises through zero at 9.81 eV, but with an ε₂ of 2.5 that is too damped to count as a plasmon. With such a loss a zero counts only if its width is under a fifth of its energy, and this one's width is more than that energy. That polarisation has no plasmon up to 24 eV.", "For light polarised in the direction in which the crystal conducts best, the ε₂ of the transitions between bands is already over 1 at 0.3 eV, the lowest energy that is looked at, so no onset is given.", "At 633 nm, depending on the polarisation, the reflectance runs from 56 to 61%, a contrast of 5 points.", "The absorption of a small sphere of it in water has no strong, clear peak between 0.5 and 5 eV, but rises to 73 μm² per μm³ by 5 eV. The sphere's plasmon needs ε₁ near −3.5 and a small ε₂."]}, "run_times": {"this_property": ["r²SCAN single point with independent-particle optics (6 atoms, 810 k-points, 87 bands, k·p interpolation between the k-points): 2.1 min on 4 vCPUs (AMD EPYC)."]}}